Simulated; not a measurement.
{"formula": "Li6Ce2UN6", "space_group": "P-31m", "property": "plasma frequency and Fermi velocity", "method": {"name": "r²SCAN", "program": "The DFT code and BoltzTraP2 26.3.1", "known_error": "In our tests on 28 metals, its plasma frequencies missed the measured ones by 13% in the median and were mostly too high, most of all in the magnets Fe and FeSn, at 1.7 and 2.6 times the measured."}, "notes": ["BoltzTraP2 interpolated the bands from 211 irreducible k-points. The sums over the Fermi surface are at 300 K, without spin–orbit coupling. The plasma frequency is Drude's, unscreened. All electrons are taken to have one mean free path λ, which isn't calculated. Correlations that make electrons heavier are left out.", "In reality an actinide's 5f bands are much changed by spin–orbit coupling and by correlation, which are left out, so these figures are only a rough guide wherever those bands reach the Fermi level.", "These are the figures of the magnetic order that is given, and can change much with that order.", "Where Ce's 4f states lie at the Fermi level, their correlation can make the real velocity and plasma frequency far lower.", "The remaining notes are on the crystal's structure and ground state.", "r²SCAN leaves the 4f electron of trivalent Ce at the Fermi level, which can make an insulator a metal. A partly filled 4f shell has several states in r²SCAN, and a calculation can end in one that is up to 0.1 eV per atom above the lowest.", "A partly filled 5f shell has several states in r²SCAN, and a calculation can end in one that is up to 0.1 eV per atom above the lowest, with another gap and another ranking of the magnetic orders. In our tests, r²SCAN's volumes for metals with moments on uranium ran from 4% too small to 7% too large. In our tests against measurement, r²SCAN bound U₂N₃ too strongly, by 0.12 to 0.15 eV per atom, though it had UN's formation energy right.", "r²SCAN can give a metal moments that are too large, or that the real one lacks, and can choose the wrong order."], "caution": "Some of these results are doubtful; see the notes after them.", "values": {"plasma_frequency_eV": 0.37, "rms_fermi_velocity_1e5_m_per_s": 0.36, "resistivity_times_mean_free_path_1e-16_ohm_m2": 132, "lowest_plasma_frequency_eV": 0.05, "highest_plasma_frequency_eV": 0.46, "resistivity_times_mean_free_path_along_best_axis_1e-16_ohm_m2": 89.0, "resistivity_times_mean_free_path_along_worst_axis_1e-16_ohm_m2": null}, "structure": {"cell": {"a": 6.185, "c": 5.45}, "sites": [["Li", "6k", 0.3243, 0, 0.3972], ["Ce", "2c", "1/3", "2/3", 0], ["U", "1a", 0, 0, 0], ["N", "6k", 0.3125, 0, 0.7736]], "relaxed_in": "r²SCAN", "starting_structure": "a calculated one, made by putting other elements into a structure from the Materials Project or the Crystallography Open Database and relaxing it with the learned potential PET-OMat"}, "ground_state": {"method": "r²SCAN", "program": "dft", "energy_above_hull_meV_per_atom": 0, "magnetic_order": "antiferromagnetic"}, "notes_on_the_results": {"notes": ["The plasma frequency is 0.46 eV in the ab plane and 0.05 along c, with a root mean square of 0.37. On their own k-mesh, these sums have 0.50 states per eV and atom at the Fermi level.", "The resistivity times λ is 89.0 × 10⁻¹⁶ Ω m² in the ab plane and 4600 along c, with a harmonic mean of 132. A product of over 999 isn't given as a value, since it is only rough, and the k-mesh's noise can make it far too low.", "A plasma frequency under 0.2 eV may be mostly the k-mesh's noise.", "The remaining notes are on the crystal's structure and ground state.", "The ground state's moments on uranium are the spins alone, without the orbital moments that spin–orbit coupling brings. The real moments on uranium, and their order, may be quite different, and in many such metals they vanish.", "The ground state's Fermi level lies about 0.1 eV above a gap of about 0.4 eV, with 2 electrons between them for every 30 atoms, and about 0.2 eV below a gap of about 0.4 eV, with 2 holes between them for every 30 atoms. DFT can miss strong correlation in the 5f bands of uranium, so the real states at the Fermi level may be quite different."]}, "run_times": {"this_property": ["r²SCAN single point with band energies, 5 runs (30 atoms, 320 k-points, spin-polarised): from 25 s (bands at 40 k-points) to 1.8 min (bands at 72 k-points) on 16 vCPUs, summing to 5.8 min.", "BoltzTraP2, band interpolation and Boltzmann transport, 3 runs (30 atoms, 6 bands): from 3 s (40 irreducible k-points) to 4 s (211 irreducible k-points) on 4 vCPUs (Intel Xeon), summing to 10 s.", "Together these used 93 vCPU-minutes."]}}